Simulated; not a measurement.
{"formula": "KNa3Th2Te6", "space_group": "C2/m", "property": "electric field gradients and quadrupole couplings", "method": {"name": "r²SCAN+rVV10", "program": "dft", "known_error": "In our tests on 74 crystals, 83 quadrupole couplings of various elements lay typically 10% from the measured ones, and within 25% four times in five, though small ones can be far off."}, "notes": ["The gradients are for atoms at rest. Vzz is the tensor's principal value of largest size. A coupling is the size of eQVzz/h, for the isotope's tabulated quadrupole moment Q (Stone, IAEA, INDC(NDS)-0833, 2021). A site's number counts its element's sites in the structure's order.", "Spin–orbit coupling is left out, which can move the gradients at and beside Th and Te. In our tests it moved some heavy elements' by next to nothing, and Bi's in Bi₂Se₃ by over half.", "We haven't compared a gradient at Th with measurement, so the known error doesn't cover it.", "The remaining notes are on the crystal's structure and ground state.", "The gap in r²SCAN+rVV10 is typically 20 to 30% too narrow, by our tests.", "With spin–orbit coupling a gap in r²SCAN+rVV10 is usually too narrow, so it needn't be nearer the real one than the gap without."], "caution": "Some of these results are doubtful; see the notes after them.", "structure": {"cell": {"a": 19.775, "b": 4.573, "c": 9.313, "beta": 101.9}, "sites": [["K", "2a", 0, 0, 0], ["Na", "2c", 0, 0, 0.5], ["Na", "4i", 0.3432, 0, 0.1659], ["Th", "4i", 0.3395, 0, 0.6716], ["Te", "4i", 0.172, 0, 0.5729], ["Te", "4i", 0.1778, 0, 0.1075], ["Te", "4i", 0.4933, 0, 0.7287]], "relaxed_in": "r²SCAN+rVV10", "starting_structure": "a calculated one from the Alexandria database"}, "values": {"sites": {"K": {"Vzz_1e21_V_per_m2": 0.99, "asymmetry": 0.69, "isotope": "39K", "quadrupole_coupling_size_MHz": 1.44, "highest_NQR_line_MHz": 0.775}, "Na1": {"Vzz_1e21_V_per_m2": 0.84, "asymmetry": 0.08, "Vzz_axis": "towards a neighbouring Te", "isotope": "23Na", "quadrupole_coupling_size_MHz": 2.12, "highest_NQR_line_MHz": 1.06}, "Na2": {"Vzz_1e21_V_per_m2": -0.68, "asymmetry": 0.15, "Vzz_axis": "towards a neighbouring Te", "isotope": "23Na", "quadrupole_coupling_size_MHz": 1.72, "highest_NQR_line_MHz": 0.863}, "Th": {"Vzz_1e21_V_per_m2": -8.64, "asymmetry": 0.74, "isotope": "229Th", "quadrupole_coupling_size_MHz": 649, "highest_NQR_line_MHz": 179}, "Te1": {"Vzz_1e21_V_per_m2": -2.31, "asymmetry": 0.11}, "Te2": {"Vzz_1e21_V_per_m2": -5.31, "asymmetry": 0.01}, "Te3": {"Vzz_1e21_V_per_m2": 2.19, "asymmetry": 0.94}}}, "ground_state": {"method": "r²SCAN+rVV10", "program": "dft", "energy_above_hull_meV_per_atom": 46, "magnetic_order": "none"}, "notes_on_the_results": {"notes": ["Where the asymmetry is near 1, Vzz's sign and axis say little."]}, "run_times": {"this_property": ["r²SCAN+rVV10 single point with electric field gradients (12 atoms, 96 k-points): 13 s on 16 vCPUs (Intel Xeon)."]}}